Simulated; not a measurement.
{"formula": "Mg10AuBi4", "space_group": "I4/m", "property": "relaxed structure and formation energy", "method": {"name": "r²SCAN+rVV10", "program": "our DFT code"}, "notes": ["A learned potential took the relaxation's first steps, and DFT finished it. No distortion of lower symmetry was looked for, except any that an order of spins or orbitals brings, so the crystal may be unstable against one.", "The hull is built from a list of measured and predicted phases of these elements, in the same method. Most of those were relaxed by a learned potential and then loosely by DFT, which in a few left the potential's cell as it was.", "In our tests the cohesive energies of 22 transition metals missed by 0.4 eV per atom on average, and a compound carries its elements' errors in proportion.", "Without spin–orbit coupling, which lowers free atoms of Tl, Pb, Bi and Po, the cohesive energy is too high.", "The states at the Fermi level are averaged over about 0.1 eV.", "A label such as Mg1 counts that element's sites, in the structure's order.", "The formation energy is relative to hcp Mg, fcc Au and rhombohedral Bi.", "Our list of phases has no other structure of this formula, so none was compared."], "values": {"formation_energy_eV_per_atom": -0.277, "energy_above_hull_meV_per_atom": 39, "cohesive_energy_eV_per_atom": 2.42, "band_gap_eV": 0.0, "states_at_fermi_level_per_eV_per_atom": 0.3, "unenhanced_sommerfeld_coefficient_mJ_per_K2_per_mol_of_atoms": 0.7, "density_g_per_cm3": 5.29, "volume_Å3_per_atom": 26.68, "magnetic_order": "none", "formation_energy_with_spin_orbit_eV_per_atom": -0.261, "band_gap_with_spin_orbit_eV": 0.0, "states_at_fermi_level_with_spin_orbit_per_eV_per_atom": null, "dimensions_of_bonding": 3, "is_polar": false, "nearest_neighbours_Å": {"Mg–Au": 2.68, "Mg–Bi": 2.96}, "neighbours": {"Mg1": "4 Bi at 2.96 Å and 6 Mg (2 at 3.39 and 4 at 3.61 Å)", "Mg2": "1 Au at 2.68 Å, 3 Bi at 3.07 Å and 5 Mg (3 at 3.10, 1 at 3.61 and 1 at 3.67 Å)", "Au": "8 Mg at 2.68 Å [cube]", "Bi": "8 Mg (2 at 2.96 and 6 at 3.07 Å) [cube]"}, "lowest_mixture_of_other_formulas": [{"formula": "Mg3Bi2", "space_group": "P-3m1", "share_of_atoms": 0.667, "formation_energy_eV_per_atom": -0.31, "structure_is_from": "the Materials Project"}, {"formula": "Mg3Au", "space_group": "P6_3cm", "share_of_atoms": 0.267, "formation_energy_eV_per_atom": -0.41, "structure_is_from": "the Materials Project"}, {"formula": "Mg", "share_of_atoms": 0.067}], "energy_above_that_mixture_meV_per_atom": 39}, "structure": {"cell": {"a": 10.872, "c": 6.771}, "sites": [["Mg", "4d", 0, 0.5, 0.25], ["Mg", "16i", 0.089, 0.1807, 0.2287], ["Au", "2a", 0, 0, 0], ["Bi", "8h", 0.1989, 0.3981, 0]], "relaxed_in": "r²SCAN+rVV10", "before_relaxation": {"source": "a calculated one from the Alexandria database", "space_group": "I4/m", "cell": {"a": 10.985, "c": 6.952}, "sites": [["Mg", "4d", 0, 0.5, 0.25], ["Mg", "16i", 0.0889, 0.1816, 0.2265], ["Au", "2a", 0, 0, 0], ["Bi", "8h", 0.2002, 0.3988, 0]]}}, "notes_on_the_results": {"notes": ["The values with spin–orbit coupling rest on a further run, with no atom moved. All the others leave it out. In our tests on six compounds, our DFT code and VASP differed by 0.01 eV per atom on average in the coupling's effect on the formation energy. Its states at the Fermi level have no value with spin–orbit coupling, since the further runs, on their own k-points, don't agree well enough with the ground state.", "No moments survive from a start with parallel spins.", "Its Fermi level lies about 0.5 eV above a gap of about 0.5 eV, with 1 electron between them for every 15 atoms."], "on_the_method": {"known_error": "On compounds with a large volume per atom in our tests, it missed measured formation enthalpies by 0.06 eV per atom and volumes by 1.7% on average. Its competing phases and elements may have used any of our builds. Put on one zero, their energies agreed within 0.13 meV per atom in nine of ten, but about one magnetic run in fifty ended in another state."}}, "run_times": {"relaxation_and_ground_state": ["The learned potential PET-MAD, first guess at the structure, which DFT may not use (15 atoms): 12 s on 4 vCPUs (AMD EPYC).", "Our DFT code, r²SCAN+rVV10 single point, 2 runs (15 atoms): 22 s (32 k-points, spin-polarised) and 34 s (96 k-points, light settings) on 4 vCPUs (Intel Xeon).", "Our DFT code, r²SCAN+rVV10 single point, 2 runs (15 atoms): 8 s (96 k-points, spin-polarised, light settings) and 12 s (256 k-points) on 16 vCPUs (AMD EPYC).", "Our DFT code, r²SCAN+rVV10 relaxation (15 atoms, 96 k-points, 6 steps): 14 s on 16 vCPUs (AMD EPYC).", "Our DFT code, r²SCAN+rVV10 single point with band energies (15 atoms, 108 k-points, bands at 91 k-points): 17 s on 16 vCPUs (AMD EPYC).", "Our DFT code, r²SCAN+rVV10 single point with density of states (15 atoms, 45 k-points, 360-point k-mesh for the density of states): 10 s on 16 vCPUs (AMD EPYC).", "Our DFT code, r²SCAN+rVV10+SOC single point with density of states (15 atoms, 45 k-points, 360-point k-mesh for the density of states): 30 s on 16 vCPUs (AMD EPYC).", "Together these used 29 vCPU-minutes."]}}